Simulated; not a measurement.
{"formula": "Fe2CoSi", "space_group": "F-43m", "property": "relaxed structure and ground state", "method": {"name": "vdW-DF-cx", "program": "VASP 6.6.1", "in_general": "The crystal is relaxed with density functional theory in VASP, a plane-wave PAW code, using vdW-DF-cx, a nonlocal van der Waals functional, with spin. DFT starts from a learned potential's guess (PET-MAD or PET-OMat) where that lies near the starting structure, and from the starting structure too where the guess goes far. A few collinear magnetic orders are tried wherever a moment survives, and the relaxation keeps the starting symmetry unless such an order lowers it. All this is at 0 K, for perfectly ordered crystals, without zero-point energy, spin–orbit coupling or a Hubbard U. VASP gives the energies, forces and stresses, and our own optimiser moves the atoms and the cell, with the stress corrected for the finite cutoff.", "caveats": ["This functional's exchange is a GGA's, which makes a magnetic insulator's gap far too narrow, or closes it. In our test rev-vdW-DF2 gave NiCl₂ 1.0 eV, where HSE06 gave 4.2."]}, "notes": ["This functional's exchange is a GGA's, which makes a magnetic insulator's gap far too narrow, or closes it. In our test rev-vdW-DF2 gave NiCl₂ 1.0 eV, where HSE06 gave 4.2."], "values": {"volume_Å3_per_atom": 10.68, "density_g_per_cm3": 7.73, "formation_energy_eV_per_atom": -0.388, "band_gap_eV": 0.0, "magnetic_order": "ferromagnetic", "net_spin_moment_μB_per_formula_unit": 4.9, "largest_atomic_spin_moment_μB": 2.62}, "structure": {"cell": {"a": 5.549}, "sites": [["Fe", "4a", 0, 0, 0], ["Fe", "4c", 0.25, 0.25, 0.25], ["Co", "4b", 0.5, 0.5, 0.5], ["Si", "4d", 0.75, 0.75, 0.75]], "relaxed_in": "vdW-DF-cx", "starting_structure": "a calculated one from the Materials Project", "before_relaxation": {"space_group": "F-43m", "cell": {"a": 5.559}, "sites": [["Fe", "4a", 0, 0, 0], ["Fe", "4c", 0.25, 0.25, 0.25], ["Co", "4b", 0.5, 0.5, 0.5], ["Si", "4d", 0.75, 0.75, 0.75]]}}, "notes_on_the_results": {"notes": ["Relaxed Fe₂CoSi: space group F-43m, 4 atoms in the primitive cell, 10.68 Å³ per atom, 7.73 g/cm³", "Neighbours: Fe1 has 4 Fe at 2.40 Å, 4 Si at 2.40 Å and 6 Co at 2.77 Å. Fe2 has 4 Fe at 2.40 Å, 4 Co at 2.40 Å and 6 Si at 2.77 Å. Co has 10 Fe (4 at 2.40 and 6 at 2.77 Å) and 4 Si at 2.40 Å. Si has 10 Fe (4 at 2.40 and 6 at 2.77 Å) and 4 Co at 2.40 Å. The shortest Co–Co distance is 3.92 Å and Si–Si 3.92 Å.", "Formation energy: −0.388 eV per atom, from ferromagnetic bcc Fe (space group Im-3m), ferromagnetic hcp Co (space group P6_3/mmc) and Si (space group Fd-3m).", "Magnetism: ferromagnetic, with a net moment of 4.90 μB per formula unit (μ₀M = 1.337 T). The moments within atomic spheres, whose radii are about 0.4 of each atom's shortest bond and so grow with it, are Fe1 1.34, Fe2 2.62, Co 1.04, Si −0.04 μB.", "This is the lowest state found from 17 collinear starts. On the structure relaxed from parallel spins, rougher runs with fewer k-points give the states these energies in meV per Fe or Co atom, by the share of pairs that are opposed: parallel, 0; 1/4 of Fe1–Fe2 at 2.40 Å and 1/3 of Co–Fe1 at 2.77 Å (0.8 μB on Co), +102; 1/4 of Fe1–Fe2 at 2.40 Å and half of Co–Fe1 at 2.77 Å (0.6 μB on Co), +121. With each relaxed and with the full k-points, the best other state of short period lies 120 meV per Fe or Co atom higher. An order that turns over less often, as with two layers up and two down, or unevenly, as with one spin in four, lies closer to parallel spins, at +102 meV per Fe or Co atom in the rougher runs, but isn't counted as the best other state. The list leaves out further states, from +144 up.", "Band gap (vdW-DF-cx): none, so it is a metal. The density of states at the Fermi level, averaged over about 0.1 eV, is 0.38 per eV per atom. Its spin polarisation is 64%, in favour of the majority spin."]}, "run_times": {"this_calculation": ["The learned potential PET-OMat, first guess at the structure, which DFT may not use (4 atoms): 11 s on 4 vCPUs (AMD EPYC).", "VASP, vdW-DF-cx single point, 20 runs: from 26 s (4 atoms, 5×5×5 k-mesh, spin-polarised, light settings) to 9.8 min (4 atoms, 8×8×8 k-mesh, spin-polarised, light settings) on 16 vCPUs, summing to 63 min.", "VASP, vdW-DF-cx single point (16 atoms, 128 k-points, spin-polarised, light settings): 4.4 min on 32 vCPUs (AMD EPYC).", "The learned potential PET-OMat, finite-difference Hessian to precondition DFT's relaxation, 4 runs: from 9 s (8 atoms) to 13 s (4 atoms) on 4 vCPUs, summing to 42 s.", "VASP, vdW-DF-cx relaxation, 5 runs (spin-polarised): from 84 s (4 atoms, 432 k-points, 3 steps) to 15 min (8 atoms, 256 k-points, 4 steps) on 16 vCPUs, summing to 33 min.", "VASP, vdW-DF-cx single point with band energies (4 atoms, 14×14×14 k-mesh, bands at 108 k-points, spin-polarised): 1.9 min on 16 vCPUs (AMD EPYC).", "Together these used 29 vCPU-hours."]}}